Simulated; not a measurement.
{"material": "amorphous SiO₂/largely crystalline HfO₂ with an oxide layer of 75% Ba and 25% Ag", "family": "dipole layers between amorphous silica and largely crystalline hafnia", "design": {"dopant": "Ba", "codopant": "Ag", "share": 25}, "added_cations_1e14_per_cm2": {"Ag": 1.81, "Ba": 5.44}, "method": "Learned potentials made this structure. NEP89 quenched the two films, and PET-MAD relaxed them, and then, with every mass set to 25 u, melted the middle of the stack at 5000 K, held it at 3200 K for 4.5 ps, cooled it to 1400 K in 9 ps and then to 100 K, and relaxed it. r²SCAN at 500 eV (PAW, Γ point, dipole correction) then relaxed it for up to 12 steps, towards 0.12 eV/Å. Atoms tagged 0 stayed where the potentials put them, and those tagged 2 moved as one body. The undoped stacks' and crystalline oxides' values were calculated beforehand in the DFT code, with the same PAW files. A threshold shift is the vacuum step of a blank, which is the same stack with a layer of HfO₂, less this stack's.", "check_against_measurements": "This method missed its check: for six elements, differences between mean shifts were 0.32 V off, where 0.25 was allowed and predicting no change gives 0.44. That supports a large change's direction, and not its size. The other quantities are unchecked. No measured shift was compared for Ag. No measured shift was compared for Ba.", "limits": "There is no silicon channel, gate metal or fixed charge, and the layer was put at the interface by hand. The potentials have no explicit long-range electrostatics. PET-MAD's energies favour large dipoles more than r²SCAN's do, so it probably exaggerates differences between layers. The slab's free faces can set its gap. The melt's height is fixed by an assumed volume for each oxide, which the added thickness mostly repeats.", "note": "This is one small glass. Its step scatters from glass to glass by 0.6 to 1.2 V, depending on the layer, so only the mean of many is a prediction. A state's shares are as the DFT code divides it among the atoms, and another division would give other shares.", "zero_of_the_shifts": "The blank only adds HfO₂ to HfO₂, which should shift nothing, yet its vacuum step lies 0.26 ± 0.05 V from that of the stack with no layer, for an unknown cause. So the zero of these shifts is unsure by about that much, and those from the blank were mostly more negative than the measured ones.", "threshold_shift_of_all_cells_V": {"mean": -1.365, "standard_error": 0.095, "cells": 126, "mean_from_the_stack_with_no_layer": -1.102}, "r2SCAN": {"vacuum_step_hafnia_less_silica_eV": 0.22, "slab_gap_eV": 3.071, "highest_filled_state_shares": {"O": 0.44, "Si": 0.01, "Hf": 0.02, "Ba": 0.01, "Ag": 0.52}, "lowest_empty_state_shares": {"O": 0.59, "Si": 0.31, "Hf": 0.0, "Ba": 0.02, "Ag": 0.07}, "threshold_shift_V": -1.186, "largest_force_left_eV_per_angstrom": 0.111, "dopants": {"Ag": {"effective_coordination_number": 2.16, "oxygen_bond_angstrom": 2.149, "share_of_its_oxygens_on_Si": 0.75, "share_of_its_oxygens_on_Hf": 0.25}, "Ba": {"effective_coordination_number": 5.3, "oxygen_bond_angstrom": 2.722, "share_of_its_oxygens_on_Si": 0.74, "share_of_its_oxygens_on_Hf": 0.41}}, "Si_O_Si_bridges": 41, "oxygens_on_one_Si": 14, "O_O_bonds": 0}, "HSE06_on_that_structure": {"vacuum_step_hafnia_less_silica_eV": 0.126, "slab_gap_eV": 4.037}, "structure_from_the_learned_potentials": {"cell_angstrom": [10.5, 10.5, 29.0], "elements": "O Si Si Si O O O Si O O O O O O O Si O O Si Si O O Si O O Si O O Si O Si O Si O Si O O O Si O O O O O Si Si O O O Si O O O O Si O O Si O O O O O Si O Si O Si Si Si O O O O Hf O O O Hf Hf O Hf O Hf Hf O O Hf O O O O Hf O O O O Hf Hf O O O Hf O O Hf O O O O Hf O Hf Hf O O Hf Hf Hf O O O O O O O O O Hf O O Hf Hf Hf Hf O O O O Hf O O O O O O O Ba Ag Ag Ba Ba O O Ba O O Ba Ba", "tags": "000101011001010100111011011100010111100000010000100101010111101011000101121212111112222212121112122222221121222112121211212212111121221211222111111111111111111", "positions_angstrom": [[7.743, 0.365, 5.419], [9.655, 6.299, 8.038], [7.18, 1.645, 6.294], [8.666, 5.961, 10.952], [1.966, 5.513, 5.621], [2.999, 3.812, 9.694], [10.245, 7.582, 7.253], [2.174, 9.182, 10.207], [0.814, 10.13, 10.574], [6.762, 8.245, 5.225], [7.498, 1.3, 7.872], [9.954, 1.918, 10.469], [8.402, 5.485, 7.387], [5.708, 0.226, 12.205], [0.429, 5.288, 7.959], [8.474, 9.849, 15.317], [3.124, 0.401, 6.645], [3.268, 7.054, 7.383], [0.844, 9.226, 16.379], [3.478, 2.734, 10.935], [5.505, 8.265, 11.462], [9.973, 4.476, 5.668], [5.498, 6.665, 11.028], [4.745, 5.845, 12.158], [5.882, 6.712, 7.212], [6.738, 7.336, 15.084], [7.033, 0.035, 10.037], [4.994, 2.094, 10.569], [1.796, 0.036, 7.515], [5.55, 1.588, 6.095], [4.544, 6.226, 7.97], [1.996, 7.778, 10.914], [3.195, 3.532, 8.062], [9.304, 6.632, 9.56], [9.056, 2.862, 11.52], [1.668, 7.833, 16.213], [3.499, 3.239, 12.431], [1.057, 1.199, 8.41], [6.973, 10.341, 8.421], [4.412, 6.795, 5.085], [4.245, 4.676, 7.588], [9.366, 8.758, 5.233], [4.045, 2.17, 8.171], [7.063, 6.286, 10.821], [7.913, 9.271, 5.814], [8.308, 4.665, 5.99], [7.144, 5.593, 5.186], [2.264, 9.379, 8.561], [7.303, 6.082, 14.294], [2.872, 6.86, 5.806], [5.365, 10.351, 8.063], [4.748, 6.49, 9.552], [7.734, 9.245, 7.462], [3.547, 9.897, 10.775], [6.051, 6.814, 5.6], [2.13, 1.779, 10.836], [7.751, 3.126, 5.964], [6.282, 1.212, 11.041], [8.9, 0.442, 14.225], [1.739, 0.048, 16.105], [9.761, 2.939, 12.937], [1.903, 3.441, 7.05], [9.334, 6.744, 12.157], [0.908, 4.65, 6.527], [8.845, 4.335, 10.851], [4.571, 9.515, 11.99], [0.64, 10.018, 6.544], [0.274, 8.526, 6.053], [4.538, 0.976, 7.213], [0.834, 1.191, 10.045], [1.712, 7.989, 5.415], [7.442, 8.802, 14.52], [5.141, 7.444, 15.149], [2.172, 5.709, 22.094], [10.322, 2.301, 19.701], [10.145, 2.214, 21.887], [5.829, 9.223, 18.232], [2.173, 9.21, 22.096], [4.879, 2.166, 19.725], [4.525, 5.595, 19.782], [6.522, 2.088, 18.423], [10.064, 5.49, 19.677], [0.952, 2.089, 18.116], [3.639, 9.208, 23.494], [6.303, 0.466, 22.392], [7.418, 2.217, 22.095], [4.89, 5.715, 21.91], [6.303, 7.463, 22.392], [2.722, 3.943, 15.405], [4.934, 0.462, 23.867], [8.335, 8.833, 19.126], [7.749, 3.966, 23.911], [10.102, 9.361, 19.808], [6.049, 3.961, 20.25], [0.828, 4.0, 20.299], [7.416, 9.215, 22.097], [3.583, 0.522, 19.941], [3.638, 2.208, 23.494], [8.895, 2.214, 23.475], [10.188, 7.464, 23.842], [7.747, 0.466, 23.91], [10.144, 5.713, 21.887], [3.638, 5.709, 23.492], [4.89, 9.214, 21.911], [0.595, 7.503, 20.116], [2.225, 0.569, 18.36], [2.49, 7.458, 23.91], [6.095, 0.342, 20.279], [2.491, 3.959, 23.91], [4.934, 7.46, 23.867], [1.059, 0.459, 22.375], [5.381, 3.863, 16.735], [2.042, 7.279, 18.313], [1.059, 3.959, 22.372], [7.469, 7.349, 16.555], [2.49, 0.458, 23.915], [7.136, 4.089, 18.128], [8.895, 5.713, 23.474], [3.513, 3.82, 17.178], [3.665, 3.768, 19.418], [10.189, 3.96, 23.843], [9.014, 0.701, 19.511], [10.186, 0.463, 23.842], [4.934, 3.962, 23.868], [5.946, 7.514, 20.285], [4.891, 2.216, 21.911], [3.73, 1.76, 17.71], [7.751, 10.47, 16.62], [4.505, 9.143, 19.816], [3.145, 9.15, 18.194], [2.173, 2.207, 22.096], [7.009, 7.427, 18.496], [1.058, 7.46, 22.372], [8.894, 9.213, 23.475], [7.309, 0.217, 18.603], [7.418, 5.714, 22.095], [3.247, 5.771, 17.931], [8.3, 5.976, 18.908], [7.749, 7.463, 23.909], [6.303, 3.964, 22.393], [10.144, 9.213, 21.887], [3.788, 9.313, 13.36], [0.953, 0.411, 20.206], [8.953, 3.648, 19.242], [9.877, 9.008, 15.67], [0.49, 5.97, 18.022], [3.389, 7.351, 19.957], [5.605, 4.184, 14.064], [8.581, 2.345, 15.239], [2.033, 5.816, 10.138], [9.581, 5.894, 15.638], [4.516, 9.806, 15.868], [8.206, 3.972, 16.497], [0.572, 9.345, 18.021], [2.969, 6.891, 13.655], [5.854, 5.76, 18.325], [7.522, 2.134, 11.546], [8.652, 9.142, 12.06], [1.538, 2.203, 13.96]]}, "structure_after_r2SCAN": {"cell_angstrom": [10.5, 10.5, 29.0], "elements": "O Si Si Si O O O Si O O O O O O O Si O O Si Si O O Si O O Si O O Si O Si O Si O Si O O O Si O O O O O Si Si O O O Si O O O O Si O O Si O O O O O Si O Si O Si Si Si O O O O Hf O O O Hf Hf O Hf O Hf Hf O O Hf O O O O Hf O O O O Hf Hf O O O Hf O O Hf O O O O Hf O Hf Hf O O Hf Hf Hf O O O O O O O O O Hf O O Hf Hf Hf Hf O O O O Hf O O O O O O O Ba Ag Ag Ba Ba O O Ba O O Ba Ba", "tags": "000101011001010100111011011100010111100000010000100101010111101011000101121212111112222212121112122222221121222112121211212212111121221211222111111111111111111", "positions_angstrom": [[7.743, 0.365, 5.419], [9.655, 6.299, 8.038], [7.18, 1.645, 6.294], [8.67, 5.78, 10.892], [1.966, 5.513, 5.621], [2.983, 3.77, 9.692], [10.245, 7.582, 7.253], [2.154, 9.128, 10.176], [0.8, 10.08, 10.552], [6.762, 8.245, 5.225], [7.498, 1.3, 7.872], [9.91, 1.803, 10.467], [8.402, 5.485, 7.387], [5.611, 0.117, 12.19], [0.429, 5.288, 7.959], [8.394, 9.408, 14.79], [3.124, 0.401, 6.645], [3.268, 7.054, 7.383], [0.68, 8.623, 15.825], [3.446, 2.677, 10.938], [5.485, 8.135, 11.44], [9.973, 4.476, 5.668], [5.533, 6.555, 10.99], [4.736, 5.6, 11.952], [5.882, 6.712, 7.212], [6.705, 6.967, 14.546], [7.02, -0.032, 10.034], [4.957, 2.017, 10.578], [1.796, 0.036, 7.515], [5.55, 1.588, 6.095], [4.544, 6.226, 7.97], [1.855, 7.718, 10.819], [3.195, 3.532, 8.062], [9.306, 6.611, 9.56], [8.968, 2.775, 11.446], [1.437, 7.199, 15.673], [3.402, 3.141, 12.433], [1.057, 1.199, 8.41], [6.973, 10.341, 8.421], [4.412, 6.795, 5.085], [4.245, 4.676, 7.588], [9.366, 8.758, 5.233], [4.045, 2.17, 8.171], [7.116, 6.274, 10.751], [7.913, 9.271, 5.814], [8.308, 4.665, 5.99], [7.144, 5.593, 5.186], [2.264, 9.379, 8.561], [7.202, 5.739, 13.67], [2.872, 6.86, 5.806], [5.365, 10.351, 8.063], [4.768, 6.503, 9.517], [7.734, 9.245, 7.462], [3.556, 9.79, 10.686], [6.051, 6.814, 5.6], [2.118, 1.703, 10.789], [7.751, 3.126, 5.964], [6.227, 1.1, 11.053], [8.878, 0.049, 13.751], [1.584, -0.558, 15.611], [9.656, 2.962, 12.854], [1.903, 3.441, 7.05], [9.485, 6.375, 12.111], [0.908, 4.65, 6.527], [8.739, 4.172, 10.634], [4.53, 9.364, 11.923], [0.64, 10.018, 6.544], [0.274, 8.526, 6.053], [4.538, 0.976, 7.213], [0.813, 1.142, 10.028], [1.712, 7.989, 5.415], [7.363, 8.427, 13.95], [5.119, 7.115, 14.732], [1.88, 5.06, 21.493], [10.056, 1.677, 19.089], [9.853, 1.565, 21.286], [5.616, 8.606, 17.659], [1.881, 8.561, 21.496], [4.596, 1.515, 19.129], [4.274, 4.986, 19.178], [6.252, 1.435, 17.813], [9.77, 4.856, 19.063], [0.759, 1.482, 17.549], [3.346, 8.56, 22.893], [6.011, -0.183, 21.791], [7.126, 1.568, 21.494], [4.598, 5.066, 21.309], [6.011, 6.815, 21.792], [1.947, 3.37, 15.177], [4.641, -0.186, 23.266], [8.065, 8.192, 18.594], [7.457, 3.317, 23.31], [9.828, 8.712, 19.231], [5.781, 3.335, 19.616], [0.518, 3.365, 19.699], [7.123, 8.566, 21.496], [3.323, -0.144, 19.412], [3.346, 1.559, 22.893], [8.603, 1.565, 22.874], [9.896, 6.815, 23.241], [7.455, -0.182, 23.309], [9.852, 5.064, 21.286], [3.345, 5.06, 22.891], [4.598, 8.565, 21.31], [0.329, 6.853, 19.526], [1.958, -0.106, 17.856], [2.198, 6.809, 23.309], [5.829, -0.282, 19.696], [2.198, 3.31, 23.309], [4.642, 6.811, 23.266], [0.767, -0.19, 21.774], [4.876, 3.196, 16.231], [1.756, 6.653, 17.788], [0.766, 3.31, 21.771], [7.478, 6.858, 15.989], [2.198, -0.19, 23.314], [6.81, 3.474, 17.557], [8.603, 5.064, 22.874], [3.019, 3.144, 16.773], [3.362, 3.13, 18.944], [9.897, 3.312, 23.242], [8.767, 0.058, 18.99], [9.894, -0.185, 23.242], [4.642, 3.314, 23.267], [5.67, 6.851, 19.666], [4.599, 1.567, 21.31], [3.476, 1.096, 17.229], [7.66, 9.96, 16.109], [4.26, 8.485, 19.232], [2.905, 8.509, 17.633], [1.881, 1.559, 21.495], [6.775, 6.79, 17.857], [0.766, 6.811, 21.771], [8.602, 8.564, 22.874], [7.083, -0.409, 18.08], [7.125, 5.065, 21.494], [2.946, 5.125, 17.439], [7.951, 5.306, 18.453], [7.456, 6.814, 23.308], [6.011, 3.316, 21.792], [9.852, 8.565, 21.286], [3.626, 9.115, 13.194], [0.689, -0.233, 19.611], [8.715, 2.979, 18.47], [9.77, 8.51, 15.021], [0.19, 5.365, 17.429], [3.112, 6.723, 19.408], [5.631, 3.8, 13.832], [8.328, 1.856, 14.81], [2.158, 5.752, 10.183], [9.535, 5.195, 14.836], [4.53, 9.598, 15.494], [7.69, 3.572, 15.807], [0.322, 8.702, 17.447], [2.929, 6.558, 13.486], [5.565, 5.174, 17.652], [7.452, 2.047, 11.542], [8.945, 8.845, 11.676], [1.284, 1.588, 13.709]]}, "run_times": ["melt and quench of 2 cells with the learned potential PET-MAD, 64 runs (159 atoms): 2,078 to 5,082 s each on 4 vCPUs (AMD EPYC, Intel Xeon).", "r²SCAN relaxation, 126 runs (159 atoms): 127 to 819 s each on 16 vCPUs (AMD EPYC, Intel Xeon).", "HSE06 single point, 4 runs (159 atoms): 568 to 1,014 s each on 16 vCPUs (AMD EPYC, Intel Xeon)."]}